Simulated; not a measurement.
{"formula": "NbVO4", "space_group": "C2/m", "property": "surface energy and band edges", "of": {"face": "(1 1 0)", "termination": "O, with O at 0.40 Å and V at 0.60 Å beneath it as cut"}, "method": {"name": "r²SCAN+U (U = 1 eV on V) on a slab, with HSE06 for the band edges that are marked so", "program": "dft", "known_error": "Magnets with a gap are untested, and on ten faces of other crystals ionisation energies were on average 0.8 eV too low in r²SCAN and 0.4 eV off in HSE06, and up to 1.7 and 1.1 too low. No slab in those tests had a U."}, "notes": ["The slab was started in the crystal's magnetic order, and no other was tried at the face.", "The moments are sizes, for each element's outermost atoms, however deep those lie. Each is within a sphere whose radius is about 0.4 of its atom's shortest bond, so a change in that bond at the face changes the value by that alone.", "The cut breaks 4.7 Nb–O (1.98 Å) and 4.7 V–O (1.99 Å) bonds per nm², for the two new faces together.", "The slab is bare and stoichiometric. A learned potential (PET-OMat) chose its cut and starting positions, from which r²SCAN+U relaxed it, with its middle held. A reconstruction may have been missed.", "The remaining notes are on the crystal's structure and ground state.", "In our tests on oxides, the gap in r²SCAN with a U missed measured ones by 0.5 eV on average, and was about as often too wide as too narrow.", "r²SCAN+U can choose the wrong magnetic order, or give one to a crystal that really has none."], "caution": "Some of these results are doubtful; see the notes after them.", "values": {"surface_energy_J_per_m2": 0.92, "ionisation_energy_eV": 5.29, "electron_affinity_eV": 3.81, "ionisation_energy_hse06_eV": 6.16, "electron_affinity_hse06_eV": 3.26, "gap_at_face_eV": 1.48, "tensile_surface_stress_averaged_over_directions_N_per_m": 2.0, "outer_atoms_move_out_from_slab_middle_A": {"O": -0.03}, "moment_within_spheres_of_topmost_atoms_μB": {"V": 1.47}, "their_moment_within_spheres_in_the_crystal_μB": {"V": 1.47}}, "structure": {"cell": {"a": 12.576, "b": 3.825, "c": 6.707, "beta": 107.75}, "sites": [["Nb", "4i", 0.1028, 0, 0.229], ["V", "4i", 0.1998, 0, 0.812], ["O", "4i", 0.0537, 0, 0.8631], ["O", "4i", 0.1398, 0, 0.5104], ["O", "4i", 0.2559, 0, 0.1423], ["O", "4i", 0.3646, 0, 0.7974]], "relaxed_in": "r²SCAN+U (U = 1 eV on V)", "starting_structure": "a calculated one from the Alexandria database", "slab": {"atoms": 72, "thickness_A": 21.9, "surface_cell": {"a": 6.57, "b": 6.71, "gamma": 106.9}}}, "ground_state": {"method": "r²SCAN+U", "program": "dft", "energy_above_hull_meV_per_atom": 0, "magnetic_order": "antiferromagnetic"}, "notes_on_the_results": {"notes": ["In HSE06 the crystal and the slab may have their open shells in different states, so its band edges are less sure.", "In the slab's middle, the orbitals that have a U started from the crystal's own filling. Near its faces they went on from a thinner slab's, which had started from that too. The free atoms were slightly shaken. Some or all of the outer V ions ended in another filling than the crystal's. The outer ions' other fillings weren't searched, and one may lie lower."]}, "run_times": {"this_property": ["The learned potential PET-OMat, first guess at the structure, which DFT may not use (24 atoms): 8 s on 4 vCPUs (Intel Xeon).", "The learned potential PET-OMat, screening and relaxations of candidate slabs, 5 runs: from 10 s (at most 96 atoms) to 9.4 min (at most 96 atoms, 12 faces) on 16 vCPUs, summing to 20 min.", "r²SCAN+U relaxation in a fixed cell, 10 runs (spin-polarised): from 37 s (24 atoms, 39 k-points, 5 steps) to 15 min (144 atoms, 3 k-points, cell with vacuum, 7 steps) on 16 vCPUs, summing to 42 min.", "r²SCAN+U relaxation in a fixed cell, 2 runs (216 atoms, spin-polarised, cell with vacuum): 7.3 min (3 k-points, 7 steps) and 8.0 min (4 k-points, 6 steps) on 32 vCPUs (AMD EPYC).", "r²SCAN+U single point, 15 runs (spin-polarised): from 10 s (24 atoms, 48 k-points) to 4.3 min (144 atoms, 10 k-points, cell with vacuum) on 16 vCPUs, summing to 20 min.", "r²SCAN+U single point (216 atoms, 10 k-points, spin-polarised, cell with vacuum): 7.8 min on 32 vCPUs (AMD EPYC).", "r²SCAN+U single point with band energies, 4 runs (spin-polarised): from 13 s (24 atoms, 24 k-points, bands at 1 k-point) to 14 min (216 atoms, 3 k-points, bands at 11 k-points, cell with vacuum) on 16 vCPUs (AMD EPYC), summing to 19 min.", "r²SCAN+U single point with band energies (216 atoms, 10 k-points, bands at 11 k-points, spin-polarised, cell with vacuum): 12 min on 32 vCPUs (AMD EPYC).", "HSE06 single point with band energies (24 atoms, 24 k-points, bands at 5 k-points, spin-polarised): 72 s on 16 vCPUs (AMD EPYC).", "HSE06 single point, 2 runs (48 atoms, 4 k-points, spin-polarised, cell with vacuum): 37 to 40 min each on 16 vCPUs (AMD EPYC).", "HSE06 single point (144 atoms, 2 k-points, spin-polarised, cell with vacuum): 6.2 h on 32 vCPUs (Intel Xeon).", "HSE06 single point, with its SCF unconverged, 2 runs (144 atoms, spin-polarised, cell with vacuum): 36 min (2 k-points) and 40 min (3 k-points) on 32 vCPUs.", "HSE06 single point, out of memory (144 atoms, 3 k-points, spin-polarised, cell with vacuum): 26 s on 16 vCPUs (AMD EPYC).", "Together these used 304 vCPU-hours.", "These runs were for 4 cuts of its faces together."]}}